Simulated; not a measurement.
{"formula": "K2Mg5Sn3", "space_group": "I4/mmm", "property": "optical response and colour of a metal", "method": {"name": "r²SCAN", "program": "dft", "known_error": "In our tests on 21 metals, its reflectance near 633 nm missed the measured one by 4 percentage points in the median, but by 19 to 28 in copper, TiN and AuAl₂, and in an earlier test by 38 in VN."}, "notes": ["The spectrum is that of independent particles, without local fields or spin–orbit coupling. The free electrons' damping isn't calculated, but taken as 0.1 eV. The transitions between bands are smeared by 0.1 eV, and their lifetimes, which would smooth peaks and dips, are left out.", "A reflectance is a flat surface's at normal incidence, and the colour is that of its mirror reflection in daylight. They and ε are means over polarisations. The film is free-standing and has that mean ε, and the sunlight is AM1.5G. The sphere is far smaller than the wavelength, and a value for a range is a mean over photon energy. The dip is the lowest clear local minimum from 390 to 750 nm, and its place is only rough."], "caution": "Some of these results are doubtful; see the notes after them.", "structure": {"cell": {"a": 4.965, "c": 23.402}, "sites": [["K", "4e", 0, 0, 0.3012], ["Mg", "2a", 0, 0, 0], ["Mg", "8g", 0, 0.5, 0.0798], ["Sn", "2b", 0, 0, 0.5], ["Sn", "4e", 0, 0, 0.1411]], "relaxed_in": "r²SCAN", "starting_structure": "a calculated one from the Materials Project"}, "values": {"unscreened_plasma_energy_of_free_electrons_eV": null, "polarisation_of_plasmon_and_onset": "none, as they are those of the mean ε", "lowest_plasmon_eV": null, "interband_onset_eV": null, "reflectance_percent": {"450 nm": 54, "550 nm": 56, "633 nm": 53, "650 nm": 52}, "permittivity_at_633_nm": {"ε1": 20, "ε2": 23}, "dip_in_reflectance": {"wavelength_nm": 460, "reflectance_percent": 53}, "interband_ε2": {"0.5 eV": 6.3, "0.75 eV": 3.3, "1 eV": 6.3, "1.25 eV": 5.6, "1.5 eV": 12, "2 eV": 24, "3 eV": 28, "5 eV": 1.9}, "colour_CIELAB": {"L*": 80, "a*": -3, "b*": 0, "C*": 3}, "sunlight_absorbed_by_an_opaque_piece_percent": 51, "daylight_through_a_10_nm_film_percent": 15, "width_of_hyperbolic_range_eV": 0.1, "absorption_of_a_small_sphere_in_water_um2_per_um3": {"400 to 700 nm": 8.0, "700 to 1350 nm": 1.8}, "mean_interband_ε2_from_800_to_2500_nm": 6.2}, "ground_state": {"method": "r²SCAN", "program": "dft", "energy_above_hull_meV_per_atom": 0, "magnetic_order": "none"}, "notes_on_the_results": {"notes": ["In this method it is a semimetal, whose few free carriers depend on how the Fermi level is smeared. Their plasma energy comes out about 1.5 eV (1.8 across c and 0.4 along c), which is too rough to count as a value, and the plasmon gets none either.", "Up to 8 eV, the mean ε₂ of the transitions between bands has local peaks of 32 at 2.3 eV and 30 at 3.1 eV. It is already over 1 at 0.3 eV, the lowest energy that is looked at, so no onset is given.", "At 633 nm, depending on the polarisation, it reflects 55% across c and 48% along c, a contrast of 6 points by the unrounded values.", "Between 0.5 and 5 eV, a small sphere of it in water absorbs with its most prominent peak at 0.55 eV, where its cross-section for each volume is 4.3 μm² per μm³ and ε is −0.47 + 8.4i for the polarisation that absorbs most. By 5 eV that cross-section has risen further, to 218. The sphere's plasmon needs ε₁ near −3.5 and a small ε₂.", "From 0.3 eV, the lowest energy that is looked at, to 0.40 eV the crystal is hyperbolic: ε₁ is negative for one polarisation and positive for another, and in both larger in size than ε₂. The loss matters least at 0.36 eV, where ε is −25 + 22i across c and 14 + 5.5i along c. Its upper end is set by the negative ε₁, and just beyond it ε is −16 + 16i across c."]}, "run_times": {"this_property": ["r²SCAN single point with independent-particle optics (10 atoms, 243 k-points, 79 empty bands): 18 min on 4 vCPUs (AMD EPYC)."]}}